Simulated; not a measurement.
{"formula": "Zr3Ni8In", "space_group": "R3m", "property": "electric field gradients and quadrupole couplings", "method": {"name": "r²SCAN", "program": "our DFT code", "known_error": "In our tests on 74 crystals, none a known magnet or with a U, 83 quadrupole couplings lay typically 10% from the measured ones, but small ones can be far off, and in four salts with nearly degenerate d orbitals Fe's Mössbauer splittings were mostly 1.6 to 3 times too large."}, "notes": ["The gradients are for atoms at rest. Vzz is the tensor's principal value of largest size. A coupling is the size of eQVzz/h, for the isotope's tabulated quadrupole moment Q (Stone, IAEA, INDC(NDS)-0833, 2021). A site's number counts its element's sites in the structure's order.", "Spin–orbit coupling is left out, which can move the gradients at and beside In. In our tests it moved some heavy elements' by next to nothing, and Bi's in Bi₂Se₃ by over half.", "The gradient at Ni1, Ni2, Ni3 and Ni4 is less sure than the known error says. In our repeats of gradients over 0.3 × 10²¹ V/m² that passed our other checks, our DFT code's and VASP's sizes differed by over a quarter at 17 of 48 sites of Ni and 12 of 44 of Ir, against 4% of all others.", "The gradients are those of the magnetic state, whose order, uneven filling of the orbitals or slight distortion can give a site a gradient or an asymmetry that the structure's symmetry forbids. Where it makes a site's atoms differ, the largest is given. An NQR line leaves out the hyperfine field of that order, which would split it."], "caution": "Some of these results are doubtful; see the notes after them.", "values": {"sites": {"Zr1": {"Vzz_1e21_V_per_m2": -0.02}, "Zr2": {"Vzz_1e21_V_per_m2": -0.8, "asymmetry": 0.0, "isotope": "91Zr", "quadrupole_coupling_size_MHz": 3.41, "highest_NQR_line_MHz": 1.02}, "Zr3": {"Vzz_1e21_V_per_m2": 0.37, "asymmetry": 0.0, "isotope": "91Zr", "quadrupole_coupling_size_MHz": 1.56, "highest_NQR_line_MHz": 0.468}, "Ni1": {"Vzz_1e21_V_per_m2": -3.96, "asymmetry": 0.0, "isotope": "61Ni", "quadrupole_coupling_size_MHz": 15.5, "highest_NQR_line_MHz": 7.76}, "Ni2": {"Vzz_1e21_V_per_m2": -3.16, "asymmetry": 0.0, "isotope": "61Ni", "quadrupole_coupling_size_MHz": 12.4, "highest_NQR_line_MHz": 6.19}, "Ni3": {"Vzz_1e21_V_per_m2": -2.86, "asymmetry": 0.25, "isotope": "61Ni", "quadrupole_coupling_size_MHz": 11.2, "highest_NQR_line_MHz": 5.67}, "Ni4": {"Vzz_1e21_V_per_m2": -4.26, "asymmetry": 0.13, "isotope": "61Ni", "quadrupole_coupling_size_MHz": 16.7, "highest_NQR_line_MHz": 8.36}, "In": {"Vzz_1e21_V_per_m2": 1.08, "asymmetry": 0.0, "Vzz_axis": "along c (towards a neighbouring Zr)", "isotope": "115In", "quadrupole_coupling_size_MHz": 20.2, "highest_NQR_line_MHz": 3.37}}}, "structure": {"cell": {"a": 4.869, "c": 23.914}, "sites": [["Zr", "3a", 0, 0, 0], ["Zr", "3a", 0, 0, 0.1261], ["Zr", "3a", 0, 0, 0.5087], ["Ni", "3a", 0, 0, 0.3161], ["Ni", "3a", 0, 0, 0.8166], ["Ni", "9b", 0.1653, 0.8347, 0.4016], ["Ni", "9b", 0.1683, 0.8317, 0.8986], ["In", "3a", 0, 0, 0.6326]], "relaxed_in": "r²SCAN", "starting_structure": "a calculated one from the Alexandria database"}, "ground_state": {"method": "r²SCAN", "program": "our DFT code", "energy_above_hull_meV_per_atom": 32, "magnetic_order": "ferromagnetic", "kind_of_order_is_decided_in_this_method": false}, "notes_on_the_results": {"notes": ["By Löwdin's projections, In's p orbital along the axis of Vzz holds 0.90 electrons, and the two across it 0.92 each on average. These counts move charge from anions to cations, so they compare only between sites with like neighbours, and to about 0.03 electron. In our tests an imbalance of under 0.2 electron followed the gradient poorly.", "At Zr1, Zr2, Zr3, Ni1, Ni2, Ni3 and Ni4, a coarser mesh of k-points may change the gradient by up to a quarter, or by 0.04 × 10²¹ V/m² where it is small.", "At Zr1 the asymmetry comes out as 0.00, and 91Zr's coupling and highest NQR line as 0.076 and 0.023 MHz. Only Vzz is given as a value, and it shows only that the gradient is near zero, since in a metal so small a one may be mostly the k-mesh's noise.", "The remaining notes are on the crystal's structure and ground state.", "The magnetic order is undecided, since the lowest states are too close to rank with confidence. DFT often gives a metal weak moments that the real one lacks, so this one's may not be real."]}, "run_times": {"this_property": ["Our DFT code, r²SCAN single point with electric field gradients, 2 runs (12 atoms, spin-polarised): 1.9 min (500 k-points) and 2.8 min (1,323 k-points) on 16 vCPUs.", "Our DFT code, r²SCAN single point (12 atoms, 500 k-points, spin-polarised): 58 s on 16 vCPUs (AMD EPYC).", "Together these used 91 vCPU-minutes."]}}